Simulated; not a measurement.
{"material": "amorphous Ga₂O₃", "defect": "Zr in place of Ga", "method": "These results are calculated by density functional theory, in the hybrid HSE06 unless a key names another functional. The film is modelled by 6 periodic cells, with no surface, which were chosen from 8 for a low energy and a wide gap. First the learned potential PET-MAD-S 1.6 quenched them from the melt at about 50 K/ps, with springs to keep hot anions from pairing. r²SCAN then aged each by keeping whichever of over 100 local disturbances lowered it, and r²SCAN+rVV10 relaxed it to zero stress. Plain r²SCAN then relaxed its atoms once more. Each site is a random Ga atom of a cell. The film only relaxes about the defect, and isn't melted or annealed with it, so an impurity that was there during growth may be bonded otherwise. Our plane-wave PAW DFT code relaxed each charge at fixed volume and spin, first in r²SCAN (500 eV) from distorted starts and from the neighbouring charges' structures, and then in HSE06 (450 eV) from the best of those, at the k-point (¼, ¼, ¼), with Γ too for the band edges. Spin–orbit coupling and zero-point motion are left out. Charged cells have Kumagai and Oba's correction, and vertical levels that of Gake et al., both in our own code, with the film's dielectric constants from perturbation theory in r²SCAN, at Γ in one to three of its cells.", "known_error": "In our tests, mostly on vacancies, H and main-group guests in oxides and nitrides, a site's thermodynamic level in HSE06 moved by 0.05 eV in VASP at the same structures (root mean square), by 0.2 in a cell four times as large, and by 0.2 with 60% more starts, which moved a mean of six sites by 0.1. Most hardly moved, and a few by 1 eV or more. Those starts moved HSE06's vertical levels by 0.4 eV, and formation energies in both HSE06 and r²SCAN by 0.2, apart from two sites in Si₃N₄. Where we compared them, HSE06's gaps of such cells lay from about 1.5 eV under measured ones (SiO₂ and AlN) to about 1 over (Nb₂O₅), so whether a level near an edge is in a real film's gap isn't settled.", "check_against_measurements": "In HSE06, eleven vertical levels in amorphous oxides were 0.9 eV from measured absorption, photoemission and detrapping energies (root mean square), which misses our bar of 0.6, though an absorption also has the attraction that these leave out. The error in a change was 1.2 eV, against 2.1 for predicting none. HSE06's thermodynamic levels in two silicate glasses failed against redox potentials in melts: under 80% of pairs were in order, and changes were worse than predicting none. A melt compensates each charge and these cells don't, and the errors follow the defect's charge, by about 1 eV for each unit.", "definitions": "A level is the Fermi level at which two relaxed charges are equal in energy, whatever barrier lies between them. A vertical level keeps the atoms of its first charge, and has no attraction between electron and hole. Each method's edges are its own highest filled and lowest empty levels of the same cell with nothing added. They can be tail states, and they and the film's own traps can lie on the miscoordinated atoms that a fast quench leaves. U is the level at which a charge gains an electron less that at which it loses one. It is given only at sites where every carrier is on or beside the defect, and the spin on the Zr changes in both steps with no bond between anions made or broken, so its mean needn't be the difference of the mean levels. A carrier counts as spread if under about half of it lies in a sphere of 15 atoms' volume. So small a cell can't hold a shallow, hydrogen-like state. A state with no unpaired electron is spin-restricted. Each method has its own state of each charge, which is the lowest that it found, except that one with a spread carrier has to be 0.7 eV lower to count, and one with a carrier trapped elsewhere 0.5 eV. Charges that weren't tried can be lower, as the film itself can trap further carriers. A bond is any contact within 0.45 Å of the covalent radii's sum that no third atom bridges at over 80°. Formation energies have the Fermi level at the method's own valence edge, and exchange atoms with ω-Zr and α-Ga. They leave out what the glass itself gained, where undoing the defect shows a gain. If the Zr held all the change, its formal valence would be the charge plus 3.", "charges_tried": ["+1", "0", "−1"], "sites": 6, "levels": [{"charges": "+1/0", "above_valence_edge_in_hse06_ev": null, "below_conduction_edge_in_hse06_ev": null, "above_valence_edge_by_site_in_hse06_ev": [null, null, null, null, null, null], "notes_on_hse06": ["At all 6 sites there is no value, as a carrier is spread over the cell at charge 0."]}, {"charges": "0/−1", "above_valence_edge_in_hse06_ev": null, "below_conduction_edge_in_hse06_ev": null, "above_valence_edge_by_site_in_hse06_ev": [null, null, null, null, null, null], "notes_on_hse06": ["At 4 of the 6 sites there is no value, as a carrier is spread over the cell at charge 0 and −1.", "At 2 of the 6 sites there is no value, as a carrier is spread over the cell at charge 0."]}, {"charges": "+1/−1", "above_valence_edge_in_hse06_ev": {"mean": 4.18, "standard_deviation": 0.13, "sites": 2}, "below_conduction_edge_in_hse06_ev": {"mean": -0.45, "standard_deviation": 0.09, "sites": 2}, "above_valence_edge_by_site_in_hse06_ev": [null, null, null, null, 4.27, 4.09], "above_valence_edge_where_all_carriers_are_on_or_beside_the_defect_in_hse06_ev": {"mean": 4.27, "sites": 1}, "above_valence_edge_in_r2scan_ev": {"mean": 3.2, "standard_deviation": 0.07, "sites": 2}, "notes_on_hse06": ["At 4 of the 6 sites there is no value, as a carrier is spread over the cell at charge −1.", "At 2 of the 6 sites it lies above the conduction edge, so charge −1 is at best metastable.", "At 1 of the 6 sites a carrier lies mainly on the film's atoms beyond the defect's first neighbours at charge −1, in a trap that the film has anyway or that the defect made."]}], "vertical_levels": [{"from_charge": "−1", "to_charge": "0", "above_valence_edge_in_hse06_ev": {"mean": 1.51, "sites": 1}, "below_conduction_edge_in_hse06_ev": {"mean": 2.24, "sites": 1}, "above_valence_edge_by_site_in_hse06_ev": [null, null, null, null, 1.51, null], "notes_on_hse06": ["At 5 of the 6 sites there is no value, as a carrier lay away from the defect, the orbital nearest the gap wasn't the defect's, the changed state wasn't found on it, or a calculation failed. The mean leaves such sites out."]}], "states_in_hse06": [{"charge": "+1", "sites_where_it_is_the_lowest_of_the_charges_tried_somewhere_in_the_gap": 6, "sites_by_unpaired_electrons": {"0": 6}, "bonds_of_the_added_Zr": {"O": {"mean_number": 5.7, "mean_length_angstrom": 2.1}}, "formation_energy_in_r2scan_ev": {"mean": -5.86, "standard_deviation": 0.51, "sites": 6}}, {"charge": "0", "sites_by_where_its_carriers_lie": {"some spread over the cell": 6}, "sites_where_it_is_the_lowest_of_the_charges_tried_somewhere_in_the_gap": 0}, {"charge": "−1", "sites_by_where_its_carriers_lie": {"some spread over the cell": 4, "on or beside the defect": 1, "some trapped elsewhere in the film": 1}, "sites_where_it_is_the_lowest_of_the_charges_tried_somewhere_in_the_gap": 0, "sites_by_unpaired_electrons": {"0": 2}, "the_guests_spin_and_bonds_are_of": "the 1 of these sites with no carrier elsewhere", "bonds_of_the_added_Zr": {"O": {"mean_number": 6.0, "mean_length_angstrom": 2.21}, "Ga": {"mean_number": 1.0, "mean_length_angstrom": 2.87}}, "formation_energy_in_r2scan_ev": {"mean": 0.33, "standard_deviation": 1.14, "sites": 2}}], "film": {"cells": 6, "atoms_in_a_cell": {"Ga": 42, "O": 63}, "atoms_of_all_its_cells_by_number_of_bonds_in_r2scan": {"Ga": {"4": 111, "5": 120, "6": 21}, "O": {"2": 10, "3": 322, "4": 46}}, "density_in_r2scan_rvv10_g_per_cm3": 5.35, "static_dielectric_constant_in_r2scan": 11.3, "electronic_dielectric_constant_in_r2scan": 3.55, "gap_in_hse06_ev": 3.75, "gap_in_r2scan_ev": 2.55, "cells_found_to_trap_one_hole_stably_with_nothing_added_in_hse06": "6 of 6", "level_of_that_hole_above_valence_edge_in_hse06_ev": {"mean": 0.84, "standard_deviation": 0.19, "sites": 6}, "cells_found_to_trap_one_electron_stably_with_nothing_added_in_hse06": "0 of 6"}, "run_times": ["a batch of r²SCAN relaxations in our DFT code, 58 runs (105 atoms): 14 to 419 s each on 16 vCPUs (AMD EPYC, Intel Xeon).", "a batch of r²SCAN single points in our DFT code, 6 runs (105 atoms): 9 to 13 s each on 16 vCPUs (AMD EPYC).", "a batch of HSE06 relaxations in our DFT code, 30 runs (105 atoms): 64 to 1,564 s each on 16 vCPUs (AMD EPYC).", "a batch of HSE06 single points in our DFT code, 7 runs (105 atoms): 29 to 366 s each on 16 vCPUs (AMD EPYC, Intel Xeon)."]}